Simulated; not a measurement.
{"formula": "Cu2WO4", "space_group": "P-1", "property": "point defect", "of": {"defect": "Nb on W's site", "site": ["W", "2i", 0.3475, 0.638, 0.7747]}, "method": {"name": "DD-RSH-CAM supercell at one k-point, with the atoms held where r²SCAN left them after a search in PBEsol, and corrected for its size", "program": "VASP 6.6.1, with our DFT code for the band gap and the permittivities, and pydefect 0.10.1 for the correction", "known_error": "Four deep acceptors' levels were 0.4 to 1.2 eV deeper than measured."}, "notes": ["Where Nb has a partly filled d or f shell, its levels are less sure, since its structures and spins are r²SCAN's, and a hybrid too can misplace such a shell.", "Only the nearest neighbours are listed, so longer bonds may be left out.", "The remaining notes are on the crystal's structure and ground state.", "r²SCAN binds monovalent Cu in oxides too weakly against divalent Cu and the metal, by about 0.1 eV for each Cu atom in our test against measurement. So it makes Cu₂O unstable against CuO and Cu, though the real one is stable.", "r²SCAN puts Cu's and Ag's filled d levels too high, so such a compound's gap is typically 0.8 to 1.5 eV too narrow, and can close."], "caution": "Some of these results are doubtful; see the notes after them.", "values": {"host_band_gap_eV": 3.24, "stable_charges": [0, -1], "further_charges_may_be_stable": true, "transition_levels": [{"charges": "0/-1", "above_valence_band_eV": 2.31, "below_conduction_band_eV": 0.93}]}, "structure": {"cell": {"a": 5.861, "b": 7.89, "c": 8.142, "alpha": 110.19, "beta": 95.1, "gamma": 93}, "sites": [["Cu", "1a", 0, 0, 0], ["Cu", "1b", 0, 0, 0.5], ["Cu", "2i", 0.1283, 0.3617, 0.0481], ["Cu", "2i", 0.143, 0.2423, 0.3368], ["Cu", "2i", 0.2193, 0.7041, 0.4013], ["W", "2i", 0.3475, 0.638, 0.7747], ["W", "2i", 0.4913, 0.072, 0.8201], ["O", "2i", 0.1341, 0.6645, 0.6025], ["O", "2i", 0.1389, 0.5415, 0.8754], ["O", "2i", 0.2493, 0.0652, 0.6696], ["O", "2i", 0.2801, 0.8215, 0.2472], ["O", "2i", 0.2921, 0.9226, 0.9488], ["O", "2i", 0.4196, 0.2871, 0.0086], ["O", "2i", 0.4342, 0.1735, 0.2867], ["O", "2i", 0.489, 0.4536, 0.658]], "relaxed_in": "r²SCAN", "starting_structure": "a calculated one from the Materials Project"}, "ground_state": {"method": "r²SCAN", "program": "our DFT code", "energy_above_hull_meV_per_atom": 54, "magnetic_order": "none"}, "notes_on_the_results": {"notes": ["Charges from +1 to −1 were calculated, in a supercell of 84 atoms whose images lie 10.1 Å apart. There, at one mean-value k-point, away from Γ, VASP relaxed seven defect structures with PBEsol, and then, with r²SCAN, the best at each charge that the defect held. A relaxation stops, often at its first step in the second functional, once it is predicted to gain under 4 meV more in the first or 8 meV in the second, and that gain is counted. One that runs out of steps may have up to 50 meV left. The size correction (after Kumagai and Oba) uses a static permittivity of 10.8 to 12.5 by axis. Of two sites it is on the one that is lowest at a charge of −1, by 0.01 eV in PBEsol. Its other charges were started only there, and on another site its levels may differ.", "VASP then ran DD-RSH-CAM on three of the defect's structures and on the perfect cell, with the atoms held. Those are the states that were stable in r²SCAN or might become so, and the hybrid hasn't tested any other charge. The valence-band top is the perfect cell's highest level, moved by r²SCAN's step from its k-point to the true top, and the gap of 3.2 eV is DD-RSH-CAM's by our DFT code. These values leave out spin–orbit coupling, which narrows the ground state's gap by 0.05 eV. DD-RSH-CAM's share of exact exchange falls from 100% at short range to 16% at long range, which is the inverse of the crystal's electronic permittivity, and is half way between at 0.4 Å. Where a band edge is made of d levels whose shell isn't full, DD-RSH-CAM's gap can be far too wide: by 1 to 3 eV in the monoxides from MnO to NiO (Liu et al., 2020, J. Phys.: Condens. Matter 32, 015502). In our tests it is 0.7 eV too wide in TiO₂, whose shell is empty, and in LiCoO₂, whose cobalt has no moment, it is 6.5 eV where HSE06 gives 4.2. In our tests DD-RSH-CAM gives Cu₂O its measured gap, but makes those of CuCl, CuBr and CuI 0.5 to 0.8 eV too wide.", "As the Fermi level rises through the gap, the defect's charge goes from 0 to −1. (0/−1) lies 2.31 eV above the valence-band top and 0.93 eV below the conduction-band bottom. No positive state was found to be stable in the gap (but no starting structure put a second hole into the first one's distortion).", "Counting from the valence-band top, the study from r²SCAN's energies, in HSE06's gap of 2.3 eV, has (0/−1) at 0.60 eV. That puts (0/−1) 1.74 eV below HSE06's conduction-band bottom. That study's energy at a charge of 0 isn't plain r²SCAN's, whose self-interaction tends to spread a carrier. The trapped hole's energy is taken from its orbital, as calculated in the same structure without that carrier.", "At a charge of −1, it has 4 O at 1.80 to 2.13 Å, where W had 4 O at 1.74 to 2.02 Å. At a charge of 0, with one unpaired electron and 67% of the atoms' spin on one Cu, it has 4 O at 1.81 to 2.10 Å, where W had 4 O at 1.74 to 2.02 Å.", "At a charge of 0, DD-RSH-CAM leaves a force of 1.5 eV/Å, net of any in the perfect cell, on an atom, so that state might gain up to some tenths of an eV by relaxing. With self-interaction taken out, the study in r²SCAN traps a hole 0.60 eV from the valence-band top, at a charge of 0. Methods can differ by half an eV or more on such a carrier, even on one structure.", "The remaining notes are on the crystal's structure and ground state.", "Learned potentials relaxed some other structures of this formula and put them higher, and DFT didn't calculate them, so one may still be lower."]}, "run_times": {"this_property": ["Our DFT code, r²SCAN DFPT permittivity and Born charges with their ground state (28 atoms, 72 k-points, further k-points of its own for the field's response): 86 s on 16 vCPUs (AMD EPYC).", "Our DFT code, RPA@r²SCAN dielectric matrix at one q-point with its ground state (28 atoms, 2 k-points, 1,463 empty bands, 150 eV screening cutoff): 52 s on 16 vCPUs (AMD EPYC).", "Our DFT code, DD-RSH-CAM single point (28 atoms, 48 k-points): 5.3 min on 32 vCPUs (AMD EPYC).", "Our DFT code, DD-RSH-CAM's screened stand-in single point with band energies (28 atoms, 48 k-points, bands at 4 k-points): 6.0 min on 32 vCPUs (AMD EPYC).", "Our DFT code, r²SCAN single point (28 atoms, 36 k-points): 11 s on 16 vCPUs (AMD EPYC).", "Our DFT code, HSE06 single point with band energies (28 atoms, 48 k-points, bands at 4 k-points): 4.4 min on 32 vCPUs (AMD EPYC).", "Our DFT code, r²SCAN single point with band energies (28 atoms, 60 k-points, bands at 4 k-points): 11 s on 16 vCPUs (AMD EPYC).", "Our DFT code, r²SCAN DFPT Γ-point phonons, permittivity and Born charges with their ground state (28 atoms, 72 k-points, further k-points of its own for the field's response): 3.0 min on 16 vCPUs (AMD EPYC).", "pydefect, finite-size charge corrections, 15 runs: 2 to 3 s each on 4 vCPUs (AMD EPYC), summing to 40 s.", "Its runs, timed or not, include those on the perfect crystal, and the semilocal search for the defect's structures."]}}